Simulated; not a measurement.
{"material": "amorphous Ag₁₁Te₈₉", "nominal_atomic_percent": {"Ag": 11.0, "Te": 89.0}, "how_its_cells_were_made": "The learned potential PET-MAD-S 1.6 cooled 6 melts of about 100 atoms (starting temperature 800 to 900 K) at 6.3 to 7.3 K/ps, under 1 GPa and with its pressure corrected to DFT's, to 45% of their starting temperature, and then to 300 K in a few ps. VASP, in r²SCAN+rVV10 without spin, then relaxed each glass's atoms and volume at 0 K. The melts were cooled under a load, which was chosen to bring six trial glasses near their measured densities. So fast a quench leaves more disorder than a real glass has, and the composition may really crystallise or unmix.", "cell": "Number 3 of 6. One cell's values scatter about the glass's.", "atoms_in_the_cell": {"Ag": 12, "Te": 91}, "structure": {"method": "A learned potential's quench, last relaxed in r²SCAN+rVV10 by our DFT code.", "cubic_cell_side_angstrom": 15.075, "positions_angstrom": {"Ag": [[7.64, 3.13, 9.82], [11.34, 13.67, 7.55], [0.63, 9.01, 4.47], [13.47, 5.68, 12.85], [10.5, 14.98, 14.04], [1.45, 0.41, 11.39], [9.63, 6.85, 3.58], [2.66, 4.3, 0.49], [11.89, 11.33, 2.51], [6.8, 5.68, 11.16], [3.83, 6.83, 5.67], [5.96, 0.31, 3.69]], "Te": [[0.87, 11.26, 1.97], [0.21, 3.25, 1.63], [4.03, 2.02, 6.37], [14.88, 9.74, 14.89], [9.52, 5.49, 12.23], [12.16, 12.56, 11.19], [14.55, 4.72, 10.37], [13.77, 12.56, 6.69], [10.35, 4.79, 9.66], [2.22, 8.03, 0.26], [1.14, 0.69, 0.9], [14.64, 14.94, 4.61], [13.09, 10.05, 4.66], [2.99, 6.34, 11.26], [13.2, 7.41, 0.97], [13.6, 10.21, 8.25], [8.45, 6.67, 7.25], [9.97, 0.1, 5.31], [12.32, 11.43, 14.87], [7.62, 8.01, 14.61], [10.08, 4.78, 5.89], [1.76, 2.68, 9.66], [5.47, 4.9, 14.69], [8.41, 12.74, 14.89], [6.4, 5.13, 8.38], [12.18, 2.06, 4.91], [4.76, 14.83, 13.86], [3.21, 1.22, 3.63], [6.86, 14.73, 7.86], [9.27, 5.09, 1.44], [11.09, 0.84, 9.29], [3.3, 11.65, 11.65], [11.1, 8.94, 14.01], [6.13, 12.18, 13.26], [9.54, 14.62, 11.41], [1.15, 8.47, 11.19], [14.73, 11.42, 10.63], [3.1, 13.12, 0.34], [12.03, 4.7, 1.56], [5.42, 7.21, 2.04], [1.95, 9.21, 8.47], [4.92, 13.03, 2.6], [8.42, 9.85, 12.7], [4.36, 12.93, 8.05], [2.65, 1.88, 13.77], [9.01, 2.85, 3.22], [13.85, 1.59, 11.57], [13.1, 8.31, 12.19], [5.05, 3.48, 12.27], [7.62, 1.2, 1.37], [10.72, 9.52, 9.39], [1.17, 3.64, 4.47], [3.51, 5.41, 3.14], [5.33, 7.5, 12.8], [2.15, 13.73, 4.43], [9.7, 9.54, 2.47], [5.63, 10.68, 9.2], [7.31, 13.61, 5.37], [12.74, 3.32, 14.09], [0.38, 6.85, 2.64], [9.44, 10.42, 5.23], [1.12, 13.01, 12.87], [6.53, 2.68, 5.14], [0.41, 7.1, 6.9], [9.43, 11.66, 8.14], [10.2, 13.64, 2.85], [2.27, 4.87, 6.97], [13.92, 13.33, 1.66], [4.31, 7.61, 8.45], [7.36, 1.54, 12.0], [5.34, 2.84, 1.56], [0.58, 1.09, 7.04], [6.92, 7.06, 4.64], [0.25, 13.94, 8.8], [4.04, 14.23, 10.62], [1.34, 5.99, 13.69], [7.32, 11.31, 2.01], [2.28, 10.86, 5.82], [4.48, 2.05, 9.35], [13.17, 2.61, 7.4], [11.66, 0.44, 1.44], [12.64, 6.14, 8.97], [8.87, 1.79, 7.68], [10.07, 2.85, 13.21], [3.52, 9.12, 4.02], [6.72, 9.86, 5.11], [11.71, 7.59, 5.33], [13.2, 14.38, 13.02], [13.88, 5.56, 4.74], [8.35, 8.22, 10.39], [7.61, 12.25, 10.53]]}}, "density": {"method": "The volume that VASP's r²SCAN+rVV10 gave after the learned potential's quench.", "known_error": "It was about 4% under the measured density in 32 chalcogenide glasses and films.", "g_per_cm3": 6.26}, "thermal_conductivity": {"method": "Calculated by the harmonic theory of Allen and Feldman, in r²SCAN+rVV10 without spin, by our plane-wave PAW DFT code. That relaxed the cell's atoms again at its volume, to 0.003 eV/Å, and found its force constants by perturbation theory, at 420 eV and Γ. They were interpolated to 4×4×4 wavevectors. The long-ranged forces of the Born charges are left out in this cell, where the filled and empty levels at that k-point, which may be a defect's, lie within 0.5 eV, and the levels there are smeared by 0.05 eV. A mode's diffusivity sums its couplings to the others by the heat flux, and we gave that sum's delta function a Gaussian's standard deviation of 0.25 meV, which is four spacings of the lower half of the modes. The modes have Bose–Einstein statistics, and the structure is frozen at every temperature. Anharmonicity, the long free paths of sound waves, any electrons' heat and a film's interfaces are left out.", "known_error": "It usually reads low, and it failed its check on changes. For about 35 chalcogenide glasses and films at room temperature, it gave a median of about 0.75 of the measured value, and 0.6 to 1.15 for eight in ten. Most bulk selenides read about 0.7, as did Ge₂Sb₂Te₅, the best-measured film, while one laboratory's films and two Te-rich glasses mostly read high. It followed the changes among bulk Ge–Ga–Se glasses, but among like tellurides it did worse than assuming none. Other temperatures are unchecked, and many such glasses soften or crystallise below 600 K.", "at_300_k_w_per_m_k": 0.175, "along_x_y_and_z_at_300_k_w_per_m_k": [0.18, 0.163, 0.181], "by_temperature_w_per_m_k": {"100 K": 0.164, "150 K": 0.171, "200 K": 0.173, "250 K": 0.174, "300 K": 0.175, "400 K": 0.175, "500 K": 0.176, "600 K": 0.176}}, "run_times": ["r²SCAN+rVV10 relaxation, perturbation theory and Allen–Feldman sums in our DFT code (103 atoms): 5,521 s on 16 vCPUs (AMD EPYC)."]}